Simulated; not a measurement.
{"material": "amorphous Si₀.₈In₀.₂O₁.₉ on GaN", "family": "amorphous insulators on GaN and silicon carbide", "design": {"channel": "GaN", "host": "Si", "guest": "In", "share": 0.2, "nitrogen": 0}, "what": "one cell of amorphous Si₀.₈In₀.₂O₁.₉", "formula": "In8O76Si32", "method": "Quenched from the melt with the learned potential PET-MAD, which also gave the vibrations, and relaxed with its cell in r²SCAN (our DFT code). The gap with vibrations is from one snapshot, so its difference from the gap at rest is noisy. A gap is at Γ. It passes over one filled level for every 20 anions, and up to as many empty ones that are spread over fewer than ten atoms. The optical permittivity is from r²SCAN in VASP.", "check_against_measurements": {"summary": "Barriers for holes were compared with 18 photoemission values from three groups, mostly of simple oxides on GaN. A change of insulator within one group's values was 0.63 eV off, against 1.03 eV for predicting no change, but among the metal oxides alone it was hardly better than predicting no change. Barriers for electrons failed the same check (1.6 eV off, no better than no change), and oxynitrides, the interface's own dipole and the other properties are unchecked.", "properties": {"barrier for holes": {"bar": "missed, with an error in a change of 0.63 eV, where 0.5 was allowed and predicting no change gives 1.03", "least_change_taken_as_resolved": "0.65 eV"}}, "failed": {"barrier for electrons": "an error in a change of 1.63 eV, against a bar of 0.50 and 1.60 for predicting no change"}}, "known_limit": "Against 12 measured cases on GaN and SiC, ten of this method's conduction edges were within about 0.8 eV, as often high as low. MgO's was about 3 eV too low, and that of an oxide of Al and Ti 1.5 eV too high. So a change in the barrier for electrons between insulators was no better than predicting none.", "caveats": ["By our own rule, a cell is partly crystallised if its cations' strongest Bragg peak is over half a perfect crystal's. Glassy ones have 0.15 to 0.4 of it, and some lie between.", "The hybrid's gaps of these glasses can miss those of real films by about 2 eV either way. Silica's is 9.9 eV against a measured 8.9 (Afanas'ev and Stesmans, 2000), and MgO's barriers on GaN are 2.3 eV for holes and 0.1 for electrons, against a measured 1.2 and 2.8 (Supardan and colleagues, 2019)."], "quench_ps": 13.8, "partly_crystallised": false, "density_g_cm3": 3.037, "optical_permittivity_zz": 2.44, "gap_ev": {"r2scan": 2.941, "hse06": 4.067, "dielectric_dependent_pbe0": 6.485, "dielectric_dependent_pbe0_with_vibrations": 6.6}, "cations": {"In": {"anions_around": 4.625, "median_bond_angstrom": 2.122}, "Si": {"anions_around": 4.031, "median_bond_angstrom": 1.623}}, "largest_force_left_ev_angstrom": 0.037, "structure_from_learned_potential": {"lattice_angstrom": [[11.858, 0.0, 0.0], [0.0, 11.858, 0.0], [0.0, 0.0, 11.858]], "sites_fractional": [["O", 0.13, 0.8284, 0.8111], ["In", 0.5158, 0.9839, 0.2395], ["O", 0.5089, 0.5956, 0.8056], ["O", 0.6651, 0.3102, 0.8876], ["Si", 0.2147, 0.4398, 0.8153], ["O", 0.1694, 0.9479, 0.992], ["Si", 0.7414, 0.9348, 0.2035], ["O", 0.9362, 0.1298, 0.6806], ["Si", 0.5297, 0.4664, 0.0773], ["O", 0.636, 0.1369, 0.0199], ["O", 0.3138, 0.9622, 0.8063], ["Si", 0.9102, 0.5797, 0.0329], ["O", 0.2992, 0.0336, 0.1378], ["Si", 0.8724, 0.2156, 0.7676], ["O", 0.8534, 0.1508, 0.8813], ["O", 0.7681, 0.2504, 0.6887], ["Si", 0.0465, 0.798, 0.7073], ["Si", 0.5998, 0.1931, 0.902], ["O", 0.5905, 0.2135, 0.5854], ["Si", 0.1319, 0.5131, 0.1317], ["O", 0.1621, 0.9819, 0.4077], ["O", 0.2981, 0.1552, 0.4697], ["O", 0.3224, 0.7291, 0.197], ["O", 0.7757, 0.5704, 0.7731], ["O", 0.4625, 0.5625, 0.1491], ["Si", 0.0426, 0.0482, 0.685], ["O", 0.3366, 0.7356, 0.7661], ["O", 0.9591, 0.4478, 0.3421], ["Si", 0.0463, 0.9513, 0.3395], ["O", 0.1273, 0.0984, 0.592], ["O", 0.6049, 0.4129, 0.6856], ["Si", 0.0933, 0.4496, 0.3615], ["O", 0.1359, 0.5213, 0.4796], ["O", 0.3389, 0.5681, 0.5785], ["O", 0.6084, 0.2859, 0.3516], ["O", 0.332, 0.2528, 0.0714], ["O", 0.7457, 0.4598, 0.3062], ["Si", 0.7876, 0.749, 0.3718], ["Si", 0.3566, 0.6341, 0.1027], ["O", 0.2719, 0.3275, 0.8691], ["O", 0.1188, 0.1469, 0.0936], ["Si", 0.3624, 0.7649, 0.3237], ["Si", 0.0423, 0.2612, 0.0866], ["O", 0.4462, 0.4186, 0.9773], ["In", 0.5018, 0.5394, 0.6407], ["In", 0.7903, 0.9972, 0.4577], ["Si", 0.6662, 0.401, 0.397], ["O", 0.8755, 0.6408, 0.374], ["O", 0.0129, 0.8205, 0.3636], ["O", 0.6684, 0.0026, 0.5961], ["O", 0.1935, 0.4297, 0.6804], ["In", 0.6471, 0.8227, 0.6391], ["O", 0.3033, 0.3633, 0.5028], ["O", 0.9452, 0.7171, 0.7447], ["Si", 0.589, 0.1002, 0.6624], ["In", 0.0966, 0.6983, 0.4364], ["O", 0.3916, 0.3308, 0.3252], ["O", 0.8961, 0.4602, 0.965], ["O", 0.0869, 0.9605, 0.2066], ["O", 0.8079, 0.8306, 0.2665], ["In", 0.8067, 0.1477, 0.0463], ["Si", 0.3781, 0.3021, 0.9518], ["O", 0.9187, 0.2454, 0.1363], ["Si", 0.385, 0.6435, 0.8499], ["Si", 0.1847, 0.9458, 0.8566], ["O", 0.5474, 0.3595, 0.1613], ["O", 0.2994, 0.5391, 0.8403], ["O", 0.8616, 0.6781, 0.9504], ["O", 0.2544, 0.5446, 0.0859], ["O", 0.9416, 0.0275, 0.3845], ["O", 0.2895, 0.9512, 0.5847], ["O", 0.6404, 0.5186, 0.0245], ["O", 0.0024, 0.9186, 0.655], ["Si", 0.5032, 0.2866, 0.2651], ["Si", 0.385, 0.9615, 0.6883], ["O", 0.2486, 0.1937, 0.2747], ["O", 0.4517, 0.6697, 0.364], ["O", 0.5749, 0.6751, 0.5524], ["O", 0.0925, 0.4719, 0.8647], ["O", 0.135, 0.545, 0.2694], ["Si", 0.1617, 0.0184, 0.1089], ["O", 0.7338, 0.3691, 0.5092], ["Si", 0.8609, 0.529, 0.2903], ["In", 0.3082, 0.7513, 0.5996], ["O", 0.4638, 0.1556, 0.2216], ["Si", 0.9867, 0.3897, 0.8888], ["O", 0.0382, 0.2825, 0.9527], ["Si", 0.8263, 0.6895, 0.8126], ["O", 0.1477, 0.3299, 0.3751], ["O", 0.7738, 0.8202, 0.49], ["O", 0.1237, 0.7352, 0.609], ["O", 0.4552, 0.0732, 0.6659], ["Si", 0.2445, 0.4666, 0.5615], ["O", 0.6683, 0.6859, 0.3481], ["O", 0.57, 0.4964, 0.432], ["Si", 0.2786, 0.2725, 0.3914], ["O", 0.624, 0.8961, 0.1446], ["O", 0.7384, 0.7894, 0.7785], ["O", 0.8592, 0.5696, 0.1609], ["O", 0.6247, 0.1087, 0.7928], ["Si", 0.5676, 0.6344, 0.4195], ["O", 0.9342, 0.3391, 0.7755], ["O", 0.4096, 0.8906, 0.3318], ["In", 0.6621, 0.4779, 0.8596], ["O", 0.6862, 0.0097, 0.3152], ["O", 0.4682, 0.8572, 0.6512], ["Si", 0.3266, 0.1632, 0.1722], ["O", 0.4617, 0.2114, 0.8964], ["O", 0.1031, 0.3792, 0.1342], ["O", 0.2657, 0.7491, 0.423], ["Si", 0.2217, 0.0504, 0.508], ["O", 0.1077, 0.0467, 0.8051], ["O", 0.0443, 0.5925, 0.0642], ["Si", 0.6754, 0.3151, 0.6203], ["O", 0.8306, 0.9999, 0.13], ["O", 0.3864, 0.6876, 0.9803]]}, "structure_after_r2scan": {"lattice_angstrom": [[11.96, 0.072, 0.114], [0.072, 11.848, -0.005], [0.114, -0.005, 11.705]], "sites_fractional": [["O", 0.12, 0.8374, 0.8075], ["In", 0.5293, 0.9824, 0.23], ["O", 0.5128, 0.609, 0.7971], ["O", 0.6562, 0.3124, 0.9033], ["Si", 0.2278, 0.4344, 0.8127], ["O", 0.1567, 0.962, 0.9876], ["Si", 0.7523, 0.9309, 0.2], ["O", 0.9147, 0.1284, 0.6759], ["Si", 0.529, 0.4623, 0.075], ["O", 0.6425, 0.1318, 0.0302], ["O", 0.3024, 0.9712, 0.8038], ["Si", 0.9115, 0.5758, 0.0282], ["O", 0.2937, 0.0333, 0.1333], ["Si", 0.8775, 0.2269, 0.7682], ["O", 0.858, 0.17, 0.8876], ["O", 0.7751, 0.2936, 0.7102], ["Si", 0.0401, 0.8015, 0.7035], ["Si", 0.6041, 0.1898, 0.9125], ["O", 0.6161, 0.2024, 0.5924], ["Si", 0.1275, 0.5194, 0.1335], ["O", 0.1624, 0.9863, 0.4052], ["O", 0.2914, 0.1654, 0.4796], ["O", 0.3221, 0.7276, 0.1981], ["O", 0.778, 0.5665, 0.7672], ["O", 0.4576, 0.5535, 0.1527], ["Si", 0.0262, 0.0511, 0.6772], ["O", 0.3251, 0.7371, 0.7741], ["O", 0.9578, 0.441, 0.3446], ["Si", 0.0467, 0.9505, 0.3423], ["O", 0.1092, 0.1039, 0.5829], ["O", 0.5899, 0.4076, 0.6869], ["Si", 0.0898, 0.4509, 0.3634], ["O", 0.1329, 0.5221, 0.4821], ["O", 0.3315, 0.5749, 0.5771], ["O", 0.6047, 0.2806, 0.352], ["O", 0.3271, 0.252, 0.0738], ["O", 0.7457, 0.4501, 0.3032], ["Si", 0.785, 0.742, 0.3675], ["Si", 0.3556, 0.6292, 0.1056], ["O", 0.2832, 0.3194, 0.8627], ["O", 0.1116, 0.1514, 0.1138], ["Si", 0.3666, 0.7689, 0.322], ["Si", 0.0399, 0.2671, 0.0967], ["O", 0.445, 0.4134, 0.9776], ["In", 0.4905, 0.5364, 0.6382], ["In", 0.791, 0.9874, 0.4607], ["Si", 0.6624, 0.3962, 0.3949], ["O", 0.8704, 0.633, 0.3698], ["O", 0.0142, 0.8205, 0.3705], ["O", 0.6681, 0.9897, 0.6029], ["O", 0.1975, 0.4251, 0.679], ["In", 0.6385, 0.8122, 0.6415], ["O", 0.3094, 0.3731, 0.496], ["O", 0.9425, 0.7178, 0.7427], ["Si", 0.5974, 0.092, 0.6714], ["In", 0.1069, 0.6981, 0.4297], ["O", 0.3918, 0.3295, 0.3171], ["O", 0.9073, 0.458, 0.9552], ["O", 0.0866, 0.9545, 0.207], ["O", 0.8139, 0.8238, 0.2625], ["In", 0.8111, 0.152, 0.0538], ["Si", 0.3815, 0.2956, 0.9537], ["O", 0.914, 0.2576, 0.1422], ["Si", 0.3872, 0.6446, 0.848], ["Si", 0.1723, 0.9558, 0.851], ["O", 0.5535, 0.3541, 0.1569], ["O", 0.3185, 0.5292, 0.8277], ["O", 0.8573, 0.6732, 0.9484], ["O", 0.251, 0.5452, 0.0886], ["O", 0.9407, 0.0262, 0.3883], ["O", 0.2867, 0.9664, 0.5845], ["O", 0.634, 0.5223, 0.0192], ["O", 0.9914, 0.9203, 0.6491], ["Si", 0.5045, 0.2821, 0.2607], ["Si", 0.3804, 0.9699, 0.6873], ["O", 0.2534, 0.1881, 0.2813], ["O", 0.4515, 0.6705, 0.3633], ["O", 0.5721, 0.6699, 0.5509], ["O", 0.11, 0.4691, 0.8721], ["O", 0.1258, 0.5539, 0.2736], ["Si", 0.1567, 0.0224, 0.1114], ["O", 0.7284, 0.3704, 0.5095], ["Si", 0.8595, 0.5195, 0.2887], ["In", 0.3036, 0.7579, 0.6048], ["O", 0.4649, 0.151, 0.217], ["Si", 0.0044, 0.3856, 0.8871], ["O", 0.0492, 0.2814, 0.9605], ["Si", 0.8237, 0.6863, 0.8098], ["O", 0.1519, 0.3344, 0.3728], ["O", 0.7689, 0.8117, 0.4879], ["O", 0.1224, 0.7405, 0.6063], ["O", 0.4632, 0.0741, 0.6766], ["Si", 0.2433, 0.4709, 0.5592], ["O", 0.6659, 0.6831, 0.3414], ["O", 0.5667, 0.4937, 0.4266], ["Si", 0.2806, 0.2764, 0.3911], ["O", 0.6395, 0.8935, 0.1354], ["O", 0.7338, 0.7853, 0.7792], ["O", 0.8593, 0.5566, 0.1565], ["O", 0.6369, 0.1086, 0.8002], ["Si", 0.5662, 0.632, 0.4156], ["O", 0.9679, 0.3301, 0.7689], ["O", 0.4196, 0.8917, 0.3222], ["In", 0.6621, 0.4762, 0.8538], ["O", 0.6918, 0.003, 0.314], ["O", 0.4572, 0.8588, 0.6493], ["Si", 0.3272, 0.1589, 0.1731], ["O", 0.4665, 0.1993, 0.9077], ["O", 0.0979, 0.3862, 0.1429], ["O", 0.2697, 0.7599, 0.4237], ["Si", 0.214, 0.0589, 0.5069], ["O", 0.0928, 0.0533, 0.7965], ["O", 0.0422, 0.5969, 0.062], ["Si", 0.6771, 0.3182, 0.6261], ["O", 0.842, 0.0012, 0.1309], ["O", 0.3879, 0.6806, 0.9817]]}, "run_times": ["r²SCAN and HSE06 on the channel's crystal in our DFT code (4 atoms): 11 s on 16 vCPUs (Intel Xeon).", "melt, quench and vibrations of the glass with PET-MAD, 6 runs (116 atoms): 4,463 to 4,695 s each on 4 vCPUs (AMD EPYC).", "r²SCAN relaxation of the glass in our DFT code, 6 runs (116 atoms): 132 to 743 s each on 16 vCPUs (AMD EPYC, Intel Xeon).", "levels of the glass in our DFT code, once with HSE06 and twice with dielectric-dependent PBE0, 6 runs (116 atoms): 223 to 407 s each on 16 vCPUs (AMD EPYC).", "melt and quench of the insulator on the channel with PET-MAD, 10 runs (293 atoms): 1,203 to 4,029 s each on 16 vCPUs (AMD EPYC).", "r²SCAN relaxation of the stack in our DFT code, 10 runs (383 atoms): 276 to 1,122 s each on 16 vCPUs (AMD EPYC, Intel Xeon)."]}